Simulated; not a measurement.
{"formula": "Ni4SiB", "space_group": "Pnma", "property": "orbital make-up of the electronic states", "method": {"name": "r²SCAN, with Löwdin's projections of the states", "program": "our DFT code", "known_error": "In our tests on 61 crystals, our DFT code and VASP agreed within 0.05 eV on a centre and 1 point on a share nine times in ten, but another choice of orbitals often changes a share by 10 to 60% of itself, and typically moves a centre by 0.1 eV, or by 0.3 for an early metal's d and 0.7 for a metal's p."}, "notes": ["Our DFT code projects the states on free atoms' orbitals, made orthogonal by Löwdin's method, and our own script averages over energy, so counts and shares are approximate.", "A shell's centre is the mean energy of the middle 80% of its filled states, over all its element's atoms, and its marks are the means around their 10% and 90% points. Its count includes its share of the bonds, so a formally empty shell has one too.", "Energies are from the Fermi level, and states are counted down to −12 eV, or −17 for Si 3p and B 2p. A shell may have gaps between its marks, so its centre is a mean and needn't be a level. Weight in a distant band can pull a mark far out, and the centre too.", "Densities of states are of both spins, and are converged to about 5%, except beside narrow peaks and in dips. Those at the Fermi level are averaged over about 0.1 eV, so beside a steep edge they take in its tail.", "The rest of the states lies in shells that aren't named, such as most elements' outer s, or in no orbital, as between the atoms. Most metals' empty p shells aren't projected on, so their neighbours' counts and shares take in part of that weight."], "values": {"filled_shells": {"Ni 3d": {"electrons_per_atom": 8.9, "centre_eV": -2.23, "lower_mark_eV": -4.5, "upper_mark_eV": -0.7}, "Si 3p": {"electrons_per_atom": 3.0, "centre_eV": -4.95, "lower_mark_eV": -8.3, "upper_mark_eV": -1.9}, "B 2p": {"electrons_per_atom": 2.8, "centre_eV": -4.74, "lower_mark_eV": -7.4, "upper_mark_eV": -2.0}}, "states_at_the_fermi_level_per_eV_per_atom": 0.49, "mean_states_per_eV_per_atom_in_ranges_from_the_fermi_level": {"−1.5 to 0 eV": 1.55, "−0.3 to 0 eV": 0.63, "0 to 0.3 eV": 0.38, "0 to 1.5 eV": 0.24}, "shares_at_the_fermi_level_percent": {"Ni 3d": 71, "Si 3p": 9, "B 2p": 8, "the rest": 12}, "states_at_the_fermi_level_per_eV_per_atom_of_its_element": {"Ni 3d": 0.52, "Si 3p": 0.26, "B 2p": 0.24}}, "structure": {"cell": {"a": 5.986, "b": 2.788, "c": 13.946}, "sites": [["Ni", "4c", 0.0031, 0.25, 0.0678], ["Ni", "4c", 0.358, 0.25, 0.9563], ["Ni", "4c", 0.3742, 0.25, 0.1492], ["Ni", "4c", 0.4462, 0.25, 0.7118], ["Si", "4c", 0.2444, 0.25, 0.3162], ["B", "4c", 0.2512, 0.25, 0.5564]], "relaxed_in": "r²SCAN", "starting_structure": "a calculated one from the Alexandria database"}, "ground_state": {"method": "r²SCAN", "program": "our DFT code", "energy_above_hull_meV_per_atom": 24, "magnetic_order": "none"}, "notes_on_the_results": {"notes": ["Within 1.5 eV of the Fermi level the density of states, per eV and atom and averaged over about 0.1 eV, is highest (2.38) at −1.25 eV. It stays above half of that from −1.78 to −0.58 eV, which reaches beyond those 1.5 eV. Within 1.5 eV of the Fermi level it is lowest (0.13) at +1.05 eV."]}, "run_times": {"this_property": ["Our DFT code, r²SCAN single point with density of states (24 atoms, 234 k-points, 1,265-point k-mesh for the density of states): 1.7 min on 16 vCPUs (Intel Xeon)."]}}